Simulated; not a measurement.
{"formula": "MgAu5Zn4", "space_group": "P4/mmm", "property": "electric field gradients and quadrupole couplings", "method": {"name": "r²SCAN", "program": "dft", "known_error": "In our tests on 74 crystals, 83 quadrupole couplings of various elements lay typically 10% from the measured ones, and within 25% four times in five, though small ones can be far off."}, "notes": ["Spin–orbit coupling is left out, which can move the gradients at and beside Au. In our tests it moved some heavy elements' by next to nothing, and Bi's in Bi₂Se₃ by over half."], "caution": "Some of these results are doubtful; see the notes after them.", "structure": {"cell": {"a": 3.165, "c": 15.959}, "sites": [["Mg", "1a", 0, 0, 0], ["Au", "1d", 0.5, 0.5, 0.5], ["Au", "2h", 0.5, 0.5, 0.1087], ["Au", "2h", 0.5, 0.5, 0.3039], ["Zn", "2g", 0, 0, 0.2061], ["Zn", "2g", 0, 0, 0.4015]], "relaxed_in": "r²SCAN", "starting_structure": "a calculated one from the Alexandria database"}, "values": {"sites": null}, "ground_state": {"method": "r²SCAN", "program": "dft", "energy_above_hull_meV_per_atom": 10, "magnetic_order": "none"}, "notes_on_the_results": {"notes": ["The gradients are for atoms at rest. Vzz is the tensor's principal value of largest size, in 10²¹ V/m², and η its asymmetry. C_Q is the size of eQVzz/h, for ¹⁹⁷Au, which has spin 3/2 and Q = +547 mb (Stone, IAEA, INDC(NDS)-0833, 2021). A site's number counts its element's sites in the structure's order. None is given as a value, since a gradient at Au didn't settle.", "The gradient at Au1 didn't settle, since its Vzz of about −0.75 changes by 0.20 on a coarser mesh of k-points.", "At Au2, Vzz = +1.64 along c and η = 0, so ¹⁹⁷Au has C_Q = 21.7 MHz and its NQR line at 10.9 MHz. A coarser mesh of k-points changes it by 19%.", "At Au3, Vzz = −1.02 along c and η = 0, so ¹⁹⁷Au has C_Q = 13.5 MHz and its NQR line at 6.77 MHz. A coarser mesh of k-points changes it by 9%.", "By Löwdin's projections, Au2's d orbitals hold 9.81 electrons, and dxy + dx²−y² − (dxz + dyz)/2 − dz² is 0.00, with z along the axis of Vzz; Au3's d orbitals hold 9.79 electrons, and dxy + dx²−y² − (dxz + dyz)/2 − dz² is 0.00, with z along the axis of Vzz. These counts move charge from anions to cations, so they compare only between sites with like neighbours, and to about 0.03 electron. A positive imbalance makes Vzz more positive, but uneven p orbitals, which aren't counted, often outweigh it.", "Vzz at other sites: Mg +0.05, Zn1 −0.02, Zn2 −0.01. Vzz at Zn1 is unsure, since it changes much with the k-points.", "At another element's site that isn't called unsure, a coarser mesh of k-points may change the gradient by up to a quarter, or by 0.04 × 10²¹ V/m² where it is small."]}, "run_times": {"this_property": ["r²SCAN single point with electric field gradients (10 atoms, 2,592 k-points, 800 eV cutoff): 41 s on 16 vCPUs (AMD EPYC).", "r²SCAN single point with electric field gradients (10 atoms, 1,176 k-points, 800 eV cutoff): 85 s on 4 vCPUs (AMD EPYC).", "r²SCAN single point (10 atoms, 576 k-points): 30 s on 4 vCPUs (AMD EPYC).", "Together these used 19 vCPU-minutes."]}}